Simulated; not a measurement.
{"formula": "YAg4Zn", "space_group": "C2/m", "property": "orbital make-up of the electronic states", "method": {"name": "r²SCAN, with Löwdin's projections of the states", "program": "our DFT code", "known_error": "In our tests on 61 crystals, our DFT code and VASP agreed within 0.05 eV on a centre and 1 point on a share nine times in ten, but another choice of orbitals often changes a share by 10 to 60% of itself, and typically moves a centre by 0.1 eV, or by 0.3 for an early metal's d and 0.7 for a metal's p."}, "notes": ["Our DFT code projects the states on free atoms' orbitals, made orthogonal by Löwdin's method, and our own script averages over energy, so counts and shares are approximate.", "A shell's centre is the mean energy of the middle 80% of its filled states, over all its element's atoms, and its marks are the means around their 10% and 90% points. Its count includes its share of the bonds, so a formally empty shell has one too.", "In our tests against measurement (in arXiv:1505.05245 and arXiv:2007.11150), r²SCAN put the d states of Zn and Cd 1.6 to 3.2 eV too high.", "Energies are from the Fermi level, and states are counted down to −12 eV, or −17 for Y 4d and Zn 3d. A shell may have gaps between its marks, so its centre is a mean and needn't be a level. Weight in a distant band can pull a mark far out, and the centre too.", "Densities of states are of both spins, and are converged to about 5%, except beside narrow peaks and in dips. Those at the Fermi level are averaged over about 0.1 eV, so beside a steep edge they take in its tail.", "The d shell of Y is wide enough to take in part of the neighbours' states, so its weight in the filled states and at the Fermi level can be too high."], "caution": "Some of these results are doubtful; see the notes after them.", "structure": {"cell": {"a": 13.155, "b": 6.932, "c": 5.295, "beta": 108.63}, "sites": [["Y", "4i", 0.2135, 0, 0.1523], ["Ag", "4g", 0, 0.1978, 0], ["Ag", "4i", 0.3257, 0, 0.7443], ["Ag", "8j", 0.1158, 0.197, 0.5759], ["Zn", "4i", 0.4644, 0, 0.2495]], "relaxed_in": "r²SCAN", "starting_structure": "a calculated one from the Alexandria database"}, "values": {"filled_shells": {"Y 4d": {"electrons_per_atom": 2.3, "centre_eV": -2.24, "lower_mark_eV": -5.7, "upper_mark_eV": -0.3}, "Ag 4d": {"electrons_per_atom": 9.8, "centre_eV": -5.07, "lower_mark_eV": -6.0, "upper_mark_eV": -4.0}, "Zn 3d": {"electrons_per_atom": 10.0, "centre_eV": -7.72, "lower_mark_eV": -8.0, "upper_mark_eV": -6.9}}, "states_at_the_fermi_level_per_eV_per_atom": 0.37, "mean_states_per_eV_per_atom_in_ranges_from_the_fermi_level": {"−1.5 to 0 eV": 0.36, "−0.3 to 0 eV": 0.37, "0 to 0.3 eV": 0.38, "0 to 1.5 eV": 0.34}, "shares_at_the_fermi_level_percent": {"Y 4d": 41, "Ag 4d": 7, "the rest": 52}, "states_at_the_fermi_level_per_eV_per_atom_of_its_element": {"Y 4d": 0.92, "Ag 4d": 0.037, "Zn 3d": 0.006}}, "ground_state": {"method": "r²SCAN", "program": "our DFT code", "energy_above_hull_meV_per_atom": 84, "magnetic_order": "none"}, "notes_on_the_results": {"notes": ["Within 1.5 eV of the Fermi level the density of states, per eV and atom and averaged over about 0.1 eV, is highest (0.50) at the upper end of that range. Within 1.5 eV of the Fermi level it is lowest (0.24) at +0.65 eV.", "The rest of the states lies in shells that aren't named, such as most elements' outer s, or in no orbital, as between the atoms. At the Fermi level it is so large that the named shells are a poor description. Most metals' empty p shells aren't projected on, so their neighbours' counts and shares take in part of that weight."]}, "run_times": {"this_property": ["Our DFT code, r²SCAN single point with density of states (12 atoms, 252 k-points, 1,573-point k-mesh for the density of states): 48 s on 16 vCPUs (AMD EPYC)."]}}